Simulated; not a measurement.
{"formula": "CdGaSbSe", "space_group": "R3m", "property": "point defect", "of": {"defect": "C on Sb's site"}, "method": {"name": "HSE06 supercell at one k-point, with the atoms held where r²SCAN+rVV10 left them after a search in PBEsol, and corrected for its size", "program": "VASP 6.6.1, with our DFT code for the band gap and the permittivities, and pydefect 0.10.1 for the correction"}, "notes": ["Charges from +1 to −1 were calculated, in a supercell of 48 atoms whose images lie 11.4 Å apart. There, at one mean-value k-point, away from Γ, VASP relaxed eight defect structures with PBEsol, and then, with r²SCAN+rVV10, the best at each charge that the defect held. A relaxation stops, often at its first step in the second functional, once it is predicted to gain under 4 meV more in the first or 8 meV in the second, and that gain is counted. One that runs out of steps may have up to 50 meV left. The size correction (after Kumagai and Oba) uses a static permittivity of 12.5 to 12.9 by axis.", "Only the nearest neighbours are listed, so longer bonds may be left out.", "A shallow level's depth isn't the hybrid's own, since the model takes its mass and permittivity from the study in r²SCAN.", "The remaining notes are on the crystal's structure and ground state.", "Without spin–orbit coupling, a narrow gap in r²SCAN+rVV10 of a compound of Sb, Te, Hg or Tl can be too wide as well as too narrow.", "With spin–orbit coupling a gap in r²SCAN+rVV10 is usually too narrow, so it needn't be nearer the real one than the gap without."], "caution": "Some of these results are doubtful; see the notes after them.", "values": {"host_band_gap_eV": 0.97, "stable_charges": [0, -1], "transition_levels": [{"charges": "0/-1", "above_valence_band_eV": 0.03, "below_conduction_band_eV": 0.94, "kind": "shallow acceptor"}]}, "structure": {"cell": {"a": 4.305, "c": 21.238}, "sites": [["Cd", "3a", 0, 0, 0], ["Ga", "3a", 0, 0, 0.4956], ["Sb", "3a", 0, 0, 0.8692], ["Se", "3a", 0, 0, 0.3799]], "relaxed_in": "r²SCAN+rVV10", "starting_structure": "a guess, made by putting other elements into a structure that a learned potential had relaxed, and scaling its cell"}, "ground_state": {"method": "r²SCAN+rVV10", "program": "our DFT code", "energy_above_hull_meV_per_atom": 13, "magnetic_order": "none"}, "notes_on_the_results": {"notes": ["VASP then ran HSE06 on two of the defect's structures and on the perfect cell, with the atoms held. Those are the states that were stable in r²SCAN or might become so, and the hybrid hasn't tested any other charge. The valence-band top is the perfect cell's highest level, moved by r²SCAN's step from its k-point to the true top, and the gap of 1.0 eV is HSE06's by our DFT code. These values leave out spin–orbit coupling, which narrows the ground state's gap by 0.20 eV.", "As the Fermi level rises through the gap, the defect's charge goes from 0 to −1. (0/−1) is shallow: no deeper state of its hole was found, and a hydrogen-like model with a calculated band mass of 0.31 free-electron masses binds it by roughly 0.026 eV. No positive state was found to be stable in the gap.", "Counting from the valence-band top, the study from r²SCAN+rVV10's energies, in the same gap, has (0/−1) shallow, about 0.026 eV from the valence-band top by a hydrogen-like model.", "At a charge of −1, it has 3 Ga at 2.05 Å and 1 Cd at 2.28 Å, where Sb had 3 Ga at 2.63 Å and 1 Cd at 2.78 Å.", "In HSE06 some of the charge is in a band at a charge of 0, so that state is left out.", "These further numbers aren't settled. A state at a charge of 0 isn't counted, since some of the charge is in a band. If it is counted, then by HSE06's own states, at 0 and −1, (0/−1) lies 0.08 eV inside the valence band. The energy of so spread a hole depends on the cell. At its one k-point, the perfect crystal's highest filled level lies 0.35 eV below the valence-band top, and the hole gains up to 0.10 eV by exchange with itself."], "on_the_method": {"known_error": "Only two deep acceptors' levels were checked, which were 0.06 and 0.13 eV deeper than measured."}}, "run_times": {"this_property": ["Our DFT code, r²SCAN single point, 2 runs (4 atoms): 6 s (108 k-points) and 8 s (392 k-points) on 4 vCPUs (AMD EPYC).", "Our DFT code, r²SCAN single point with band energies, 4 runs (4 atoms, 196 k-points): from 7 s (bands at 21 k-points) to 24 s (bands at 150 k-points) on 4 vCPUs (AMD EPYC), summing to 47 s.", "Our DFT code, HSE06 single point with band energies (4 atoms, 196 k-points, bands at 3 k-points): 65 s on 16 vCPUs (AMD EPYC).", "Our DFT code, r²SCAN single point with band energies (4 atoms, 196 k-points, bands at 4 k-points): 8 s on 4 vCPUs (AMD EPYC).", "Our DFT code, r²SCAN DFPT Γ-point phonons, permittivity and Born charges with their ground state (4 atoms, 392 k-points, further k-points of its own for the field's response): 49 s on 16 vCPUs (AMD EPYC).", "pydefect, finite-size charge corrections, 8 runs: 2 to 3 s each on 4 vCPUs, summing to 19 s.", "Its runs, timed or not, include those on the perfect crystal, and the semilocal search for the defect's structures."]}}